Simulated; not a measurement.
{"material": "amorphous SiO₂/largely crystalline HfO₂ with an oxide layer of 75% Sr and 25% Lu", "family": "dipole layers between amorphous silica and largely crystalline hafnia", "design": {"dopant": "Sr", "codopant": "Lu", "share": 25}, "added_cations_1e14_per_cm2": {"Lu": 1.81, "Sr": 5.44}, "method": "Learned potentials made this structure. NEP89 quenched the two films, and PET-MAD relaxed them, and then, with every mass set to 25 u, melted the middle of the stack at 5000 K, held it at 3200 K for 4.5 ps, cooled it to 1400 K in 9 ps and then to 100 K, and relaxed it. r²SCAN at 500 eV (PAW, Γ point, dipole correction) then relaxed it for up to 12 steps, towards 0.12 eV/Å. Atoms tagged 0 stayed where the potentials put them, and those tagged 2 moved as one body. The undoped stacks' and crystalline oxides' values were calculated beforehand in the DFT code, with the same PAW files. A threshold shift is the vacuum step of a blank, which is the same stack with a layer of HfO₂, less this stack's.", "check_against_measurements": "This method missed its check: for six elements, differences between mean shifts were 0.32 V off, where 0.25 was allowed and predicting no change gives 0.44. That supports a large change's direction, and not its size. The other quantities are unchecked. No measured shift was compared for Lu. Measured with Sr alone, in other stacks: the most negative of five caps of unknown dose (Kirsch et al., Applied Physics Letters, 2008), whose shifts were 0.25 to 0.6 V in size (Sivasubramani et al., VLSI Symposium 2007).", "limits": "There is no silicon channel, gate metal or fixed charge, and the layer was put at the interface by hand. The potentials have no explicit long-range electrostatics. PET-MAD's energies favour large dipoles more than r²SCAN's do, so it probably exaggerates differences between layers. The slab's free faces can set its gap. The melt's height is fixed by an assumed volume for each oxide, which the added thickness mostly repeats.", "note": "This is one small glass. Its step scatters from glass to glass by 0.6 to 1.2 V, depending on the layer, so only the mean of many is a prediction. A state's shares are as the DFT code divides it among the atoms, and another division would give other shares.", "zero_of_the_shifts": "The blank only adds HfO₂ to HfO₂, which should shift nothing, yet its vacuum step lies 0.26 ± 0.05 V from that of the stack with no layer, for an unknown cause. So the zero of these shifts is unsure by about that much, and those from the blank were mostly more negative than the measured ones.", "threshold_shift_of_all_cells_V": {"mean": -1.041, "standard_error": 0.085, "cells": 128, "mean_from_the_stack_with_no_layer": -0.776}, "r2SCAN": {"vacuum_step_hafnia_less_silica_eV": -1.621, "slab_gap_eV": 3.908, "highest_filled_state_shares": {"O": 0.94, "Si": 0.05, "Hf": 0.0, "Sr": 0.01, "Lu": 0.0}, "lowest_empty_state_shares": {"O": 0.4, "Si": 0.0, "Hf": 0.6, "Sr": 0.0, "Lu": 0.0}, "threshold_shift_V": 0.345, "largest_force_left_eV_per_angstrom": 0.275, "dopants": {"Lu": {"effective_coordination_number": 5.65, "oxygen_bond_angstrom": 2.197, "share_of_its_oxygens_on_Si": 0.42, "share_of_its_oxygens_on_Hf": 0.58}, "Sr": {"effective_coordination_number": 5.5, "oxygen_bond_angstrom": 2.525, "share_of_its_oxygens_on_Si": 0.77, "share_of_its_oxygens_on_Hf": 0.43}}, "Si_O_Si_bridges": 39, "oxygens_on_one_Si": 18, "O_O_bonds": 0}, "structure_from_the_learned_potentials": {"cell_angstrom": [10.5, 10.5, 29.0], "elements": "O O O O O O Si O Si Si Si O O O O O Si Si Si O O O O O O Si Si Si O O O Si O O O O Si O O O O Si O O O O Si Si O O Si Si O O Si O O O O O Si Si Si Si O O O Si O O O Si O O Hf O O Hf Hf Hf O O O Hf O O O O Hf O O O Hf O O Hf O O O O Hf O Hf O O Hf O O O O O O Hf Hf Hf O Hf Hf O O O Hf Hf O Hf O O O Hf O Hf O O O O O O O O Hf Hf O O Hf O O O Sr Sr Sr Sr Sr Lu O O O Lu O O Sr O", "tags": "01000110010010111010110110011101111010000110111101110000110000011010101022221112112112212212212122211122122221112211111112221112121121212122221111111111111111111", "positions_angstrom": [[2.609, 7.785, 8.174], [6.835, 2.125, 11.444], [5.663, 5.964, 8.391], [4.306, 8.141, 6.225], [8.296, 1.01, 6.062], [8.525, 8.562, 15.312], [5.484, 3.788, 14.193], [8.242, 5.737, 7.386], [5.286, 4.387, 8.324], [0.479, 7.132, 11.883], [10.488, 8.053, 6.339], [6.395, 3.799, 7.315], [9.482, 6.444, 11.541], [2.153, 3.563, 5.605], [5.448, 3.886, 9.893], [1.318, 9.895, 9.226], [0.896, 4.709, 13.675], [8.825, 5.439, 5.899], [1.298, 8.275, 8.998], [3.838, 4.085, 7.662], [4.185, 1.461, 9.535], [1.312, 6.02, 12.734], [0.274, 1.742, 5.895], [4.701, 1.002, 12.485], [4.168, 7.032, 16.449], [6.728, 1.001, 6.392], [0.624, 3.317, 6.14], [5.444, 6.606, 15.534], [7.897, 6.695, 9.655], [9.845, 0.172, 10.782], [6.477, 1.127, 8.02], [5.316, 0.524, 9.024], [10.189, 7.123, 16.709], [6.158, 10.407, 10.325], [7.553, 4.698, 11.303], [6.797, 8.0, 7.41], [0.595, 3.733, 9.309], [1.538, 8.068, 5.822], [9.853, 0.628, 8.09], [2.889, 5.972, 6.15], [6.051, 10.086, 5.968], [9.73, 8.668, 16.361], [0.764, 2.108, 9.748], [4.785, 4.361, 5.246], [5.949, 7.726, 14.506], [1.759, 4.484, 10.024], [4.117, 1.034, 14.027], [0.184, 0.583, 9.493], [9.567, 6.902, 5.601], [9.611, 4.406, 9.711], [6.156, 0.667, 11.765], [8.723, 5.476, 10.495], [9.976, 4.324, 5.57], [4.895, 9.647, 8.29], [7.15, 6.618, 8.203], [6.222, 2.207, 5.408], [1.716, 4.686, 15.129], [1.121, 7.524, 10.425], [7.487, 4.775, 5.136], [0.604, 3.731, 7.694], [3.409, 4.463, 6.128], [5.507, 8.925, 6.972], [6.265, 3.812, 5.694], [6.335, 3.647, 11.254], [6.797, 6.183, 16.393], [0.049, 7.833, 7.991], [6.957, 3.403, 14.727], [2.859, 7.511, 6.59], [0.043, 8.423, 12.696], [9.984, 9.557, 5.99], [6.95, 10.082, 12.624], [9.77, 0.587, 6.483], [8.884, 3.648, 21.85], [1.891, 8.899, 21.856], [7.135, 10.313, 22.335], [3.635, 1.253, 23.864], [5.432, 1.994, 18.166], [3.711, 0.915, 18.306], [1.834, 3.699, 19.773], [5.386, 2.4, 23.438], [3.406, 2.357, 19.666], [1.508, 3.257, 13.137], [3.64, 8.944, 23.815], [1.925, 8.996, 19.751], [5.406, 4.605, 18.178], [1.888, 6.177, 22.047], [7.137, 6.504, 23.859], [0.042, 4.878, 20.22], [7.136, 5.062, 22.333], [1.887, 3.649, 21.852], [7.183, 2.146, 19.945], [5.389, 3.646, 21.851], [3.636, 10.312, 22.338], [7.136, 4.687, 20.153], [8.886, 8.897, 21.853], [8.41, 2.19, 15.558], [0.138, 6.503, 23.861], [5.385, 0.925, 22.049], [7.137, 1.254, 23.859], [0.3, 2.444, 19.5], [7.126, 5.756, 18.334], [2.5, 0.896, 14.104], [8.885, 2.4, 23.434], [3.638, 3.695, 23.809], [9.151, 9.432, 17.773], [1.889, 7.648, 23.439], [1.887, 0.927, 22.048], [0.136, 1.255, 23.862], [3.638, 6.502, 23.86], [8.649, 2.019, 17.857], [0.45, 9.553, 15.801], [5.836, 7.129, 18.959], [0.136, 10.314, 22.337], [3.637, 5.062, 22.333], [9.107, 8.774, 19.704], [5.276, 9.976, 18.123], [5.383, 3.371, 19.736], [10.428, 6.007, 18.383], [0.035, 2.181, 15.594], [8.918, 4.624, 18.059], [3.692, 4.802, 20.232], [5.387, 7.649, 23.435], [1.887, 2.4, 23.437], [0.136, 8.945, 23.812], [5.222, 8.795, 19.726], [3.659, 10.218, 20.223], [2.6, 1.901, 16.946], [8.886, 0.924, 22.047], [1.898, 2.708, 15.204], [5.385, 8.897, 21.85], [7.029, 0.802, 18.326], [7.233, 9.779, 19.952], [5.387, 6.174, 22.044], [2.315, 9.877, 18.0], [7.134, 8.946, 23.809], [4.764, 10.416, 14.944], [7.137, 3.697, 23.811], [9.828, 4.642, 13.935], [0.134, 3.696, 23.808], [0.136, 5.064, 22.334], [8.887, 7.649, 23.438], [8.887, 6.176, 22.047], [3.44, 7.703, 19.598], [8.922, 3.26, 19.62], [0.478, 7.654, 19.416], [1.782, 5.093, 18.262], [4.333, 2.626, 14.538], [2.827, 8.972, 15.685], [0.104, 0.24, 13.334], [3.014, 2.852, 11.069], [8.361, 6.299, 14.456], [8.324, 8.956, 10.926], [3.812, 6.033, 18.352], [5.366, 3.935, 12.535], [8.52, 0.887, 14.211], [7.147, 0.763, 16.324], [6.894, 9.785, 14.741], [8.588, 6.972, 19.109], [5.009, 5.204, 14.769], [0.323, 0.851, 17.652], [0.143, 10.084, 20.192]]}, "structure_after_r2SCAN": {"cell_angstrom": [10.5, 10.5, 29.0], "elements": "O O O O O O Si O Si Si Si O O O O O Si Si Si O O O O O O Si Si Si O O O Si O O O O Si O O O O Si O O O O Si Si O O Si Si O O Si O O O O O Si Si Si Si O O O Si O O O Si O O Hf O O Hf Hf Hf O O O Hf O O O O Hf O O O Hf O O Hf O O O O Hf O Hf O O Hf O O O O O O Hf Hf Hf O Hf Hf O O O Hf Hf O Hf O O O Hf O Hf O O O O O O O O Hf Hf O O Hf O O O Sr Sr Sr Sr Sr Lu O O O Lu O O Sr O", "tags": "01000110010010111010110110011101111010000110111101110000110000011010101022221112112112212212212122211122122221112211111112221112121121212122221111111111111111111", "positions_angstrom": [[2.609, 7.785, 8.174], [6.973, 2.244, 11.296], [5.663, 5.964, 8.391], [4.306, 8.141, 6.225], [8.296, 1.01, 6.062], [9.138, 9.086, 15.224], [5.795, 4.076, 14.082], [8.242, 5.737, 7.386], [5.286, 4.387, 8.324], [0.496, 7.133, 11.84], [10.488, 8.053, 6.339], [6.395, 3.799, 7.315], [9.491, 6.488, 11.509], [2.153, 3.563, 5.605], [5.425, 3.892, 9.873], [1.356, 9.914, 9.169], [0.993, 4.637, 13.66], [8.825, 5.439, 5.899], [1.304, 8.298, 8.973], [3.838, 4.085, 7.662], [4.199, 1.44, 9.541], [1.211, 5.967, 12.713], [0.274, 1.742, 5.895], [4.92, 1.196, 12.469], [4.835, 7.374, 16.36], [6.728, 1.001, 6.392], [0.624, 3.317, 6.14], [6.076, 6.901, 15.414], [7.946, 6.76, 9.615], [9.94, 0.119, 10.785], [6.477, 1.127, 8.02], [5.336, 0.511, 9.032], [10.628, 7.44, 16.593], [6.211, 10.437, 10.335], [7.58, 4.791, 11.203], [6.797, 8.0, 7.41], [0.628, 3.735, 9.303], [1.538, 8.068, 5.822], [9.853, 0.628, 8.09], [2.889, 5.972, 6.15], [6.051, 10.086, 5.968], [10.31, 9.037, 16.319], [0.78, 2.115, 9.74], [4.785, 4.361, 5.246], [6.628, 8.031, 14.413], [1.788, 4.504, 10.005], [4.515, 1.318, 14.047], [0.211, 0.587, 9.477], [9.567, 6.902, 5.601], [9.658, 4.449, 9.687], [6.334, 0.805, 11.704], [8.764, 5.533, 10.425], [9.976, 4.324, 5.57], [4.895, 9.647, 8.29], [7.15, 6.618, 8.203], [6.222, 2.207, 5.408], [1.892, 4.828, 15.032], [1.158, 7.559, 10.418], [7.487, 4.775, 5.136], [0.604, 3.731, 7.694], [3.409, 4.463, 6.128], [5.507, 8.925, 6.972], [6.265, 3.812, 5.694], [6.388, 3.736, 11.183], [7.429, 6.444, 16.26], [0.049, 7.833, 7.991], [7.257, 3.593, 14.463], [2.859, 7.511, 6.59], [0.061, 8.372, 12.744], [9.984, 9.557, 5.99], [7.184, 10.323, 12.615], [9.77, 0.587, 6.483], [9.578, 4.104, 21.773], [2.585, 9.355, 21.78], [7.828, 10.769, 22.258], [4.328, 1.709, 23.787], [6.076, 2.442, 18.068], [4.364, 1.375, 18.258], [2.514, 4.14, 19.687], [6.08, 2.856, 23.361], [4.096, 2.806, 19.632], [1.698, 3.274, 13.097], [4.333, 9.4, 23.738], [2.613, 9.422, 19.678], [6.091, 5.037, 18.126], [2.581, 6.633, 21.97], [7.831, 6.96, 23.782], [0.761, 5.363, 20.146], [7.829, 5.518, 22.257], [2.58, 4.105, 21.776], [7.773, 2.583, 19.927], [6.083, 4.102, 21.774], [4.329, 10.768, 22.262], [7.813, 5.138, 20.077], [9.579, 9.353, 21.776], [9.009, 2.672, 15.112], [0.831, 6.959, 23.785], [6.078, 1.381, 21.973], [7.83, 1.71, 23.783], [0.982, 2.898, 19.496], [7.808, 6.178, 18.251], [2.926, 1.057, 14.214], [9.579, 2.856, 23.358], [4.331, 4.151, 23.732], [9.749, 9.807, 17.71], [2.582, 8.104, 23.362], [2.58, 1.383, 21.972], [0.829, 1.711, 23.785], [4.332, 6.958, 23.783], [9.337, 2.413, 17.987], [1.105, 9.81, 15.776], [6.544, 7.605, 18.818], [0.83, 10.77, 22.261], [4.33, 5.518, 22.256], [9.773, 9.182, 19.64], [5.928, 10.419, 18.03], [6.058, 3.795, 19.675], [11.092, 6.403, 18.306], [0.533, 2.29, 15.538], [9.582, 5.032, 18.001], [4.364, 5.259, 20.166], [6.081, 8.105, 23.358], [2.58, 2.856, 23.36], [0.829, 9.401, 23.736], [5.928, 9.252, 19.631], [4.347, 10.677, 20.141], [3.111, 2.373, 17.006], [9.58, 1.38, 21.97], [2.362, 2.904, 15.201], [6.078, 9.353, 21.774], [7.697, 1.275, 18.224], [7.918, 10.226, 19.874], [6.081, 6.63, 21.968], [2.981, 10.328, 17.946], [7.827, 9.402, 23.733], [5.307, 10.814, 14.988], [7.83, 4.153, 23.734], [9.933, 4.432, 14.106], [0.827, 4.152, 23.732], [0.83, 5.52, 22.258], [9.58, 8.105, 23.361], [9.581, 6.632, 21.97], [4.144, 8.157, 19.526], [9.562, 3.675, 19.575], [1.18, 8.129, 19.182], [2.466, 5.534, 18.158], [4.633, 2.931, 14.527], [3.456, 9.313, 15.747], [0.502, 0.233, 13.354], [3.121, 2.925, 11.021], [9.089, 6.78, 14.444], [8.36, 8.959, 11.02], [4.507, 6.463, 18.311], [5.453, 4.087, 12.457], [8.98, 1.289, 13.87], [7.884, 1.271, 16.217], [7.43, 10.224, 14.726], [9.281, 7.362, 19.111], [5.487, 5.549, 14.642], [0.891, 1.223, 17.682], [0.82, 10.498, 20.12]]}, "run_times": ["melt and quench of 2 cells with the learned potential PET-MAD, 64 runs (161 atoms): 2,335 to 5,266 s each on 4 vCPUs (AMD EPYC, Intel Xeon).", "r²SCAN relaxation, 128 runs (161 atoms): 110 to 1,275 s each on 16 vCPUs (AMD EPYC, Intel Xeon).", "HSE06 single point, 4 runs (161 atoms): 382 to 676 s each on 16 vCPUs (AMD EPYC)."]}